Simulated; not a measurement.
{"formula": "Ba2MnNpS6", "space_group": "C2/m", "property": "electric field gradients and quadrupole couplings", "method": {"name": "r²SCAN", "program": "dft", "known_error": "In our tests on 74 crystals, none a known magnet or with a U, 83 quadrupole couplings lay typically 10% from the measured ones, but small ones can be far off, and in four salts with nearly degenerate d orbitals Fe's Mössbauer splittings were mostly 1.6 to 3 times too large."}, "notes": ["The gradients are for atoms at rest. Vzz is the tensor's principal value of largest size. A coupling is the size of eQVzz/h, for the isotope's tabulated quadrupole moment Q (Stone, IAEA, INDC(NDS)-0833, 2021). A site's number counts its element's sites in the structure's order.", "Spin–orbit coupling is left out, which can move the gradients at and beside Np. In our tests it moved some heavy elements' by next to nothing, and Bi's in Bi₂Se₃ by over half.", "The gradients are those of the magnetic state, whose order, uneven filling of the orbitals or slight distortion can give a site a gradient or an asymmetry that the structure's symmetry forbids. Where it makes a site's atoms differ, the largest is given. An NQR line leaves out the hyperfine field of that order, which would split it.", "The remaining notes are on the crystal's structure and ground state.", "A partly filled 5f shell has several states in r²SCAN, and a calculation can end in one that is up to 0.1 eV per atom above the lowest, with another gap and another ranking of the magnetic orders.", "The ground state's moments on neptunium are the spins alone, without the orbital moments that spin–orbit coupling brings. The real moments on neptunium, and their order, may be quite different, or they may vanish.", "r²SCAN puts the filled 5f levels of neptunium too high and the empty ones too low, so the real gap may be much wider than r²SCAN's.", "The ground state's two gaps alone don't show whether spin–orbit coupling has inverted the bands.", "r²SCAN can choose the wrong magnetic order, or give one to a crystal that really has none."], "caution": "Some of these results are doubtful; see the notes after them.", "values": {"sites": {"Ba": {"Vzz_1e21_V_per_m2": -2.9, "asymmetry": 0.7, "isotope": "137Ba", "quadrupole_coupling_size_MHz": 16.5, "highest_NQR_line_MHz": 8.92}, "Mn": {"Vzz_1e21_V_per_m2": -0.38, "asymmetry": 0.83, "Vzz_axis": "towards a neighbouring S", "isotope": "55Mn", "quadrupole_coupling_size_MHz": 3.02, "highest_NQR_line_MHz": 0.823}, "Np": {"Vzz_1e21_V_per_m2": null}, "S1": {"Vzz_1e21_V_per_m2": 4.64, "asymmetry": 0.22, "isotope": "33S", "quadrupole_coupling_size_MHz": 7.78, "highest_NQR_line_MHz": 3.92}, "S2": {"Vzz_1e21_V_per_m2": 4.65, "asymmetry": 0.04, "isotope": "33S", "quadrupole_coupling_size_MHz": 7.8, "highest_NQR_line_MHz": 3.9}}}, "structure": {"cell": {"a": 12.157, "b": 6.987, "c": 7.124, "beta": 125.73}, "sites": [["Ba", "4i", 0.2524, 0, 0.7556], ["Mn", "2a", 0, 0, 0], ["Np", "2d", 0, 0.5, 0.5], ["S", "4i", 0.2448, 0, 0.3021], ["S", "8j", 0.0301, 0.2453, 0.7838]], "relaxed_in": "r²SCAN", "starting_structure": "a calculated one from the Alexandria database"}, "ground_state": {"method": "r²SCAN", "program": "dft", "energy_above_hull_meV_per_atom": 41, "magnetic_order": "ferromagnetic"}, "notes_on_the_results": {"notes": ["In 10²¹ V/m², Vzz comes out as +3.72 (asymmetry 0.60) at Np. That isn't given as a value, since the f shell may be partly filled, and this calculation can't be relied on for which of its orbitals are filled.", "By Löwdin's projections, Mn's d orbitals hold 5.35 electrons, and dxy + dx²−y² − (dxz + dyz)/2 − dz² is 0.00, with z along the axis of Vzz. These counts move charge from anions to cations, so they compare only between sites with like neighbours, and to about 0.03 electron. A positive imbalance makes Vzz more positive, but uneven p orbitals, which aren't counted, often outweigh it.", "Where the asymmetry is near 1, Vzz's sign and axis say little."]}, "run_times": {"this_property": ["r²SCAN single point with electric field gradients (10 atoms, 162 k-points, spin-polarised): 37 s on 16 vCPUs (Intel Xeon).", "r²SCAN single point (10 atoms, 162 k-points, spin-polarised): 52 s on 16 vCPUs (Intel Xeon).", "Together these used 24 vCPU-minutes."]}}